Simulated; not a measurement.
{"property": "how strain changes a hop's barrier", "host": "cuprite Cu2O", "formula": "Cu2O", "defect": "an interstitial Pd", "symbol": "Pd_i", "method": "Plane-wave PAW DFT, in a supercell of 120 sites with one k-point away from Γ, Gaussian smearing of 0.01 eV and no symmetry, at 0 K and without vibrations, dispersion or spin–orbit coupling. The starts are the lowest form and the highest saddle of the lowest path for long-range travel that a search with elastic bands had found in r²SCAN, without strain and with an older build. r²SCAN relaxed the atoms to 0.005 eV/Å without strain, and to 0.01 at each strain of the series. The saddle, to twice those forces, came from a minimum-mode search that tested its curvature and order once but not its ends, and was mostly followed by relaxations across that mode and our own Newton steps along it. HSE06, PBEsol and DD-r²SCAN each moved the atoms again, without strain. Each method has its own lattice and elastic constants, and its cutoff's middle is 570 eV in r²SCAN, 510 eV in HSE06, 510 eV in PBEsol and 570 eV in DD-r²SCAN. DD-r²SCAN is a dielectric-dependent global hybrid on r²SCAN, whose 12.1% of exact exchange is the inverse of r²SCAN's optical permittivity. Each relaxed cell was searched for lower electronic states. A strained one starts from the unstrained structure and magnetic order, so another form may come lower under strain. Dipoles come from the stress less the perfect supercell's, averaged over the defect's own symmetry.", "known_error": "This kind missed its check against measurements. The main methods missed five measured migration volumes, all small, by 93% of their mean size on average. Only one was in a host with a gap, germanium, where r²SCAN has the right sign but over twice the size. No saddle's anisotropy was checked. A migration volume can depend on the supercell's size, mostly in oxides and Ge. In r²SCAN a larger supercell changed 13 of 77 migration volumes by over 10% and 0.5 Å³, with a median of 19% among those. Ten of them were among the 32 in oxides, and two among the five in Ge.", "definitions": "Strain and stress are positive in tension. The conventional cell's a lies along x and its b in the plane of x and y, and tensors are listed as xx, yy, zz, yz, xz and xy. The elastic dipole is minus the formation energy's slope in the strain, with the atoms' chemical potentials fixed. The relaxation volume is that energy's slope in the pressure, where 1 Å³ is 6.24 meV/GPa. It's the crystal's change of volume at a fixed number of sites. An atom's listed neighbours are only its nearest, and may leave out bonds that are over about a tenth longer. The barrier is the saddle's energy over the lowest form's, which needn't lie beside it, and leaves out the defect's formation. The migration dipole is the saddle's less the mean over the lowest form's orientations, and a positive migration volume means that pressure raises the barrier. Under biaxial strain the crystal is a film on the named plane with a free face, and under uniaxial stress a bar along the named direction with free sides, both by linear elasticity. Slopes are for the printed orientation under each equivalent plane or direction. The series takes at each sign the one that lowers the energy most, as if the defect could turn, and does so for the form and the saddle separately, so it gives the easiest copy of this hop, which needn't be enough for long-range travel. The barrier's slopes hold only while a strain splits the lowest form's orientations by less than kT.", "notes": ["In its lowest form the added Pd has taken a site of Cu, and the atom between the sites is the Cu that it ousted.", "The search for this path had a lower r²SCAN barrier in a larger supercell, so the barrier here, and any rate from it, probably depends on the cell's size.", "Another saddle on the path lay within 0.15 eV of this one, and could become the highest under strain.", "Another form lay within 0.15 eV of the lowest, and could fall below it under strain.", "Another path's top lay within 0.15 eV of this saddle, and could come lower under strain.", "This charge needn't be the stable one at a given Fermi level.", "HSE06 has no value for the lowest form, since an atom moved 0.57 Å from r²SCAN's structure."], "host_crystal": {"space_group": "Pn-3m", "a_b_c_Å": {"r²SCAN": [4.247, 4.247, 4.247], "HSE06": [4.282, 4.282, 4.282], "PBEsol": [4.224, 4.224, 4.224], "DD-r²SCAN": [4.249, 4.249, 4.249]}, "volume_per_atom_Å3": {"r²SCAN": 12.77, "HSE06": 13.08, "PBEsol": 12.56, "DD-r²SCAN": 12.78}, "bulk_modulus_GPa": {"r²SCAN": 128, "HSE06": 114, "PBEsol": 132, "DD-r²SCAN": 126}, "elastic_constants_in_r²SCAN_GPa": {"C11": 140, "C12": 122, "C44": 6}, "band_gap_eV": {"r²SCAN": 0.79, "HSE06": 1.97, "PBEsol": 0.56, "DD-r²SCAN": 1.83}, "gap_under_pressure_meV_per_GPa": {"r²SCAN": 18.2, "HSE06": 23.9, "PBEsol": 18.3, "DD-r²SCAN": 20.7}}, "lowest_form": {"charge": 0, "net_spin_μB": 0, "structure_in_r²SCAN": {"point_group_within_0.1_Å": "m", "in_words": "One Pd has 2 O at 2.08 Å, 1 Cu at 2.34 Å, 2 Cu at 2.73 to 2.74 Å and 5 Cu at 2.90 to 2.94 Å, and lies 0.57 Å from a site of Cu, which in the perfect crystal has 2 neighbours at a mean 1.84 Å. One Cu lies between the sites, with 1 O at 1.99 Å, 1 Pd at 2.34 Å and 5 Cu at 2.36 to 2.50 Å. The host's other largest moves are O by 0.75 Å, Cu by 0.58 Å, O by 0.58 Å and Cu by 0.48 Å.", "nearest_atoms_Å": ["Pd 0.28 0.27 -1.10", "Cu -0.28 -0.27 1.10", "O -1.32 -1.32 2.44", "O 1.48 1.50 0.07", "O -1.05 -1.09 -1.94", "Cu -0.25 -2.61 1.43", "Cu -2.62 -0.25 1.45", "Cu -0.26 -0.25 3.56", "Cu 0.10 2.19 1.08", "Cu 2.19 0.12 1.08", "Cu -0.02 2.12 -3.10", "Cu 2.12 -0.01 -3.12", "Cu 1.99 -2.09 -0.89", "Cu 2.35 2.34 -1.27", "Cu -2.10 1.98 -0.87", "O 3.37 3.34 -2.40"]}, "Bader_charges_and_volumes_in_r²SCAN": "Pd +0.12 e and 17.6 Å³; Cu +0.23 e and 13.2 Å³; the perfect host's Cu +0.57 e and 13.9 Å³; the perfect host's O -1.15 e and 10.5 Å³", "elastic_dipole_eV": {"r²SCAN": [5.5, 5.5, 5.9, -2.0, -2.0, 1.1], "PBEsol": [3.4, 3.4, 4.0, -2.0, -2.0, 1.1], "DD-r²SCAN": [7.3, 7.3, 7.5, -2.0, -2.0, 1.1]}, "relaxation_volume_Å3": {"r²SCAN": 7.1, "PBEsol": 4.4, "DD-r²SCAN": 9.3}}, "saddle": {"charge": 0, "net_spin_μB": 0, "structure_in_r²SCAN": {"point_group_within_0.1_Å": "1", "in_words": "One Pd has 2 O at 2.08 Å, 1 Cu at 2.32 Å and 3 Cu at 2.66 to 2.78 Å, and lies 0.51 Å from a site of Cu, which in the perfect crystal has 2 neighbours at a mean 1.84 Å. One Cu lies between the sites, with 2 O at 2.14 to 2.22 Å, 1 Cu at 2.28 Å, 1 Pd at 2.32 Å and 4 Cu at 2.53 to 2.58 Å. One Cu lies between the sites, with 2 O at 2.02 Å, 2 Cu at 2.28 to 2.34 Å and 4 Cu at 2.57 to 2.66 Å. A site of Cu, which in the perfect crystal has 2 neighbours at a mean 1.84 Å, is empty, with 2 O at 1.75 to 1.77 Å from its middle. The host's other largest moves are Cu by 0.43 Å, O by 0.37 Å, O by 0.32 Å and Cu by 0.30 Å.", "nearest_atoms_Å": ["Pd 1.86 1.83 0.02", "Cu 0.18 0.23 0.02", "Cu -1.41 -1.41 -0.03", "O 0.30 -1.72 -1.05", "O -1.71 0.30 1.02", "O 2.86 0.48 1.25", "O 0.50 2.82 -1.20", "Cu -3.04 -3.08 -0.10", "Cu -0.66 1.44 2.08", "Cu -0.54 1.56 -2.06", "Cu -2.83 -0.72 -2.06", "Cu 1.40 -0.62 -2.08", "Cu 1.56 -0.56 2.05", "Cu -0.71 -2.84 1.99", "Cu -0.69 -2.83 -2.13", "Cu 3.73 3.71 0.06", "Cu -2.78 -0.69 2.14", "Cu 3.64 1.48 -2.05", "Cu 1.52 3.68 2.08", "Cu 3.83 1.60 2.28"]}, "Bader_charges_and_volumes_in_r²SCAN": "Pd +0.13 e and 17.4 Å³; Cu +0.32 e and 12.3 Å³; Cu +0.45 e and 11.8 Å³", "elastic_dipole_eV": {"r²SCAN": [6.2, 6.0, 2.7, 0.2, -0.3, 3.7], "HSE06": [6.6, 6.5, 3.7, 0.3, -0.2, 3.6], "PBEsol": [4.9, 4.8, 1.6, 0.2, -0.3, 3.9], "DD-r²SCAN": [6.5, 6.3, 3.3, 0.3, -0.3, 3.6]}, "relaxation_volume_Å3": {"r²SCAN": 6.2, "HSE06": 7.9, "PBEsol": 4.6, "DD-r²SCAN": 6.8}}, "hop": {"largest_moves_between_its_ends": "Cu by (-1.7, 1.7, 0.5) Å", "barrier_eV": {"r²SCAN": 0.33, "PBEsol": 0.34, "DD-r²SCAN": 0.29}, "migration_dipole_eV": {"r²SCAN": [0.5, 0.4, -3.0, 0.2, -0.3, 3.7], "PBEsol": [1.3, 1.2, -2.1, 0.2, -0.3, 3.9], "DD-r²SCAN": [-0.8, -1.0, -4.1, 0.3, -0.3, 3.6]}, "migration_volume_Å3": {"r²SCAN": -0.9, "PBEsol": 0.2, "DD-r²SCAN": -2.5}, "slopes_of_the_barrier": {"meV_per_%_of_biaxial_strain": {"(0 0 1)": {"r²SCAN": -61, "PBEsol": -61, "DD-r²SCAN": -53}, "(0 1 0)": {"r²SCAN": 31, "PBEsol": 29, "DD-r²SCAN": 31}, "(1 0 0)": {"r²SCAN": 35, "PBEsol": 31, "DD-r²SCAN": 36}}, "meV_per_%_of_strain_under_uniaxial_stress": {"[1 1 0]": {"r²SCAN": -71, "PBEsol": -75, "DD-r²SCAN": -66}, "[1 0 1], [0 1 -1]": {"r²SCAN": 10, "PBEsol": 9, "DD-r²SCAN": 14}, "[1 0 -1]": {"r²SCAN": 2, "PBEsol": -1, "DD-r²SCAN": 4}, "[1 -1 0]": {"r²SCAN": 46, "PBEsol": 58, "DD-r²SCAN": 37}, "[0 1 1]": {"r²SCAN": 4, "PBEsol": 0, "DD-r²SCAN": 7}}}, "classical_rates_with_an_assumed_prefactor_of_1e13_per_s": {"at_400_°C": {"log10_of_hops_per_s": {"r²SCAN": 10.5, "PBEsol": 10.4, "DD-r²SCAN": 10.8}, "factor_at_1_GPa_of_pressure": {"r²SCAN": 1.1, "PBEsol": 0.98, "DD-r²SCAN": 1.3}, "range_of_the_methods_in_decades": 0.4}}}, "agreement_of_the_methods": "Each of the defect's volumes and slopes has 3 to 4 methods. Of the 9 that aren't close to zero, they differ on the sign of 1 (the migration volume), and their range is a median 36% of the largest size.", "series_in_r²SCAN": {"hydrostatic_pressure": {"volume_change_%": [-1.5, 0.0, 1.5], "pressure_GPa": [1.99, 0.0, -1.85], "lowest_form": {"change_in_formation_energy_meV": [74, 0, -93], "mean_distance_from_Pd_to_its_2_nearest_O_Å": [2.073, 2.079, 2.087]}, "saddle": {"change_in_formation_energy_meV": [66, 0, -80], "mean_distance_from_Pd_to_its_2_nearest_O_Å": [2.069, 2.08, 2.091]}, "barrier_eV": [0.322, 0.329, 0.343]}, "biaxial_strain_on_(0 0 1)_unless_another_is_named": {"strain_%": [-2.0, -1.0, 0.0, 1.0, 2.0], "stress_GPa": [-0.95, -0.48, 0.0, 0.48, 0.97], "volume_change_per_unit_strain": 0.25, "lowest_form": {"plane": ["(0 0 1)", "(0 0 1)", null, "(0 1 0)", "(0 1 0)"], "change_in_formation_energy_meV": [23, 10, 0, -15, -27], "mean_distance_from_Pd_to_its_2_nearest_O_Å": [2.079, 2.079, 2.079, 2.081, 2.083]}, "saddle": {"plane": ["(1 0 0)", "(1 0 0)", null, "(0 0 1)", "(0 0 1)"], "change_in_formation_energy_meV": [-50, -23, 0, -74, -147], "mean_distance_from_Pd_to_its_2_nearest_O_Å": [2.078, 2.079, 2.08, 2.083, 2.086]}, "barrier_eV": [0.257, 0.296, 0.329, 0.27, 0.209]}, "uniaxial_stress_along_[1 1 0]_unless_another_is_named": {"strain_%": [-1.0, 0.0, 1.0], "stress_GPa": [-0.2, 0.0, 0.2], "volume_change_per_unit_strain": 0.05, "lowest_form": {"direction": ["[1 0 1]", null, "[1 0 -1]"], "change_in_formation_energy_meV": [-27, 0, -34], "mean_distance_from_Pd_to_its_2_nearest_O_Å": [2.079, 2.079, 2.079]}, "saddle": {"direction": ["[1 -1 0]", null, "[1 1 0]"], "change_in_formation_energy_meV": [-42, 0, -72], "mean_distance_from_Pd_to_its_2_nearest_O_Å": [2.079, 2.08, 2.08]}, "barrier_eV": [0.313, 0.329, 0.291]}}, "run_times": ["r²SCAN relaxation and search for lower states of the perfect supercell, in the DFT code (120 atoms): 319 s on 8 vCPUs (AMD EPYC).", "r²SCAN relaxation and search for lower states, in the DFT code (121 atoms): 301 s on 8 vCPUs (Intel Xeon).", "r²SCAN relaxations and searches for lower states under strain of the perfect supercell, in the DFT code, 8 runs (120 atoms): 591 to 1,272 s each on 8 vCPUs (AMD EPYC, Intel Xeon).", "r²SCAN relaxations and searches for lower states under strain, in the DFT code (121 atoms): 3,250 s on 8 vCPUs (AMD EPYC 9755).", "r²SCAN saddle search and search for lower states, in the DFT code (121 atoms): 960 s on 8 vCPUs (Intel Xeon).", "r²SCAN saddle searches and searches for lower states under strain, in the DFT code (121 atoms): 5,937 s on 8 vCPUs (AMD EPYC 9755).", "HSE06 relaxation and search for lower states of the perfect supercell, in the DFT code (120 atoms): 37 s on one H200.", "HSE06 relaxation and search for lower states, in the DFT code (121 atoms): 43 s on one H100.", "HSE06 saddle search and search for lower states, in the DFT code (121 atoms): 47 s on one H100.", "PBEsol relaxation and search for lower states of the perfect supercell, in the DFT code (120 atoms): 108 s on 8 vCPUs (AMD EPYC).", "PBEsol relaxation and search for lower states, in the DFT code (121 atoms): 292 s on 8 vCPUs (AMD EPYC 9755).", "PBEsol saddle search and search for lower states, in the DFT code (121 atoms): 213 s on 8 vCPUs (AMD EPYC 9755).", "DD-r²SCAN relaxation and search for lower states of the perfect supercell, in the DFT code (120 atoms): 50 s on one H100.", "DD-r²SCAN relaxation and search for lower states, in the DFT code (121 atoms): 52 s on one H100.", "DD-r²SCAN saddle search and search for lower states, in the DFT code (121 atoms): 52 s on one H100."]}